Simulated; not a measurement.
{"formula": "HfTiPd", "space_group": "P4/mmm", "property": "relaxed structure and formation energy", "method": {"name": "r²SCAN", "program": "dft", "known_error": "On alloys and other crystals with few anions or none in our tests, it missed measured formation enthalpies by 0.05 eV per atom and volumes by 1.5% on average. Its competing phases and elements may have used any of our builds. Put on one zero, their energies agreed within 0.13 meV per atom in nine of ten, but about one magnetic run in fifty ended in another state."}, "notes": ["A learned potential took the relaxation's first steps, and DFT finished it. No distortion of lower symmetry was looked for, except any that an order of spins or orbitals brings, so the crystal may be unstable against one.", "The values with spin–orbit coupling rest on a further run, with no atom moved. All the others leave it out.", "The hull is built from a list of measured and predicted phases of these elements, in the same method. Most of those were relaxed by a learned potential and then loosely by DFT, which in a few left the potential's cell as it was.", "In our tests the cohesive energies of 22 transition metals missed by 0.4 eV per atom on average, and a compound carries its elements' errors in proportion.", "The states at the Fermi level are averaged over about 0.1 eV.", "A label such as Pd1 counts that element's sites, in the structure's order.", "The formation energy is relative to hcp Hf, ω-Ti (lower in r²SCAN than its usual form) and fcc Pd (ferromagnetic in r²SCAN, unlike the real metal; the moments lower that metal by about 10 meV per Pd atom)."], "structure": {"cell": {"a": 3.16, "c": 10.608}, "sites": [["Hf", "2g", 0, 0, 0.3291], ["Ti", "2h", 0.5, 0.5, 0.1505], ["Pd", "1a", 0, 0, 0], ["Pd", "1d", 0.5, 0.5, 0.5]], "relaxed_in": "r²SCAN", "before_relaxation": {"source": "a calculated one from the Open Quantum Materials Database", "space_group": "P4/mmm", "cell": {"a": 3.197, "c": 10.376}, "sites": [["Hf", "2g", 0, 0, 0.3291], ["Ti", "2h", 0.5, 0.5, 0.1515], ["Pd", "1a", 0, 0, 0], ["Pd", "1d", 0.5, 0.5, 0.5]]}}, "values": {"formation_energy_eV_per_atom": -0.466, "energy_above_hull_meV_per_atom": 17, "cohesive_energy_eV_per_atom": 5.52, "band_gap_eV": 0.0, "states_at_fermi_level_per_eV_per_atom": 0.64, "unenhanced_sommerfeld_coefficient_mJ_per_K2_per_mol_of_atoms": 1.51, "density_g_per_cm3": 10.44, "volume_Å3_per_atom": 17.65, "magnetic_order": "none", "formation_energy_with_spin_orbit_eV_per_atom": -0.468, "band_gap_with_spin_orbit_eV": 0.0, "states_at_fermi_level_with_spin_orbit_per_eV_per_atom": 0.65, "dimensions_of_bonding": 3, "is_polar": false, "nearest_neighbours_Å": {"Ti–Pd": 2.75, "Hf–Pd": 2.88}, "neighbours": {"Hf": "4 Pd at 2.88 Å, 4 Ti at 2.93 Å and 5 Hf (4 at 3.16 and 1 at 3.63 Å) [1 more Pd at 3.49 Å]", "Ti": "4 Pd at 2.75 Å, 4 Hf at 2.93 Å and 5 Ti (4 at 3.16 and 1 at 3.19 Å)", "Pd1": "8 Ti at 2.75 Å and 4 Pd at 3.16 Å", "Pd2": "8 Hf at 2.88 Å and 4 Pd at 3.16 Å [cuboctahedron]"}, "lowest_mixture_of_other_formulas": [{"formula": "Hf2Pd", "space_group": "I4/mmm", "share_of_atoms": 0.5, "formation_energy_eV_per_atom": -0.514, "structure_is_from": "the Materials Project"}, {"formula": "Ti2Pd", "space_group": "I4/mmm", "share_of_atoms": 0.5, "formation_energy_eV_per_atom": -0.453, "structure_is_from": "the Materials Project"}], "energy_above_that_mixture_meV_per_atom": 17}, "notes_on_the_results": {"notes": ["Another structure of this formula, one from Alexandria in space group P4/nmm, lies 5 meV per atom below the crystal, which counts as a tie, and has nearly the same volume.", "No lower state came from starting with parallel or opposed spins."]}, "run_times": {"relaxation_and_ground_state": ["The learned potential PET-MAD, first guess at the structure, which DFT may not use (6 atoms): 11 s on 4 vCPUs (AMD EPYC).", "r²SCAN single point, 11 runs: from 7 s (6 atoms, 288 k-points, light settings) to 29 s (12 atoms, 144 k-points, spin-polarised, light settings) on 4 vCPUs (Intel Xeon), summing to 2.7 min.", "r²SCAN relaxation (6 atoms, 392 k-points, 6 steps): 18 s on 4 vCPUs (Intel Xeon).", "r²SCAN relaxation (6 atoms, 864 k-points, 6 steps): 12 s on 16 vCPUs (AMD EPYC).", "r²SCAN single point with band energies (6 atoms, 400 k-points, bands at 207 k-points): 19 s on 4 vCPUs (Intel Xeon).", "r²SCAN single point with density of states (6 atoms, 243 k-points, 1,944-point k-mesh for the density of states): 9 s on 4 vCPUs (Intel Xeon).", "r²SCAN+SOC single point with density of states (6 atoms, 243 k-points, 1,944-point k-mesh for the density of states): 14 s on 16 vCPUs (AMD EPYC).", "Together these used 22 vCPU-minutes."]}}